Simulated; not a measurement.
{"step": "SiH3CH3* → SiH2CH3* + H*", "covered_by": "CH3*, 8 in the cell, or 6.8 a nm²", "face": "CoSi(100)", "about": "Part of a network of reactions for the thermal atomic layer deposition of CoSi on itself. The slab was cut from the crystal at rev-vdW-DF2's lattice (a = 4.419 Å), and is 7.5 Å thick, with its lowest 50% of atoms held and Co and Si outermost. In rev-vdW-DF2 it had the lowest surface energy, by only 1 to 3%, of 29 endings of 6 low-index faces that aren't polar, each in its smallest cell, at chemical potentials midway between those of the film's equilibria with its two neighbouring solids. In rev-vdW-DF2's tests of this slab with Cl, CO and an adatom, a finer k-mesh than the energies' moved an energy of adsorption by up to 0.008 eV (0.5%), a wider cell (where the site was the same) by 0.005 eV (0.3%), and more held layers by 0.01 eV (0.7%), where the percentages are of those energies' mean size. The clean slab has no moment in rev-vdW-DF2, but r²SCAN+rVV10 has a magnetic state that is 20 meV an atom lower, which isn't used.", "method": "Plane-wave PAW DFT in our DFT code. rev-vdW-DF2 made the structures and vibrations, from starts that learned potentials proposed, and r²SCAN+rVV10, optB88-vdW and RPBE are single points on those structures. optB88-vdW is close kin to rev-vdW-DF2, so their agreement shows little. RPBE has no dispersion, so it binds large fragments too weakly, to the slab and to each other. A star marks what is adsorbed. Energies are electronic, with no zero-point energy unless they say so. PET-MAD ran with D3 dispersion. The slab is Co48Si48, with its lowest 48 atoms held, in a cell of 1.17 nm² by 25 Å, with a dipole correction. Its k-mesh is 2×2 shifted for structures and 3×3 for energies, which are extrapolated from a Gaussian smearing of 0.2 eV. Each energy had a search for lower electronic states. rev-vdW-DF2's also tested for a magnet, and the other methods have spin only where it found one. In a bond or a structure the slab's atoms are marked (s) and the layer's (l), and z is from the slab's highest atom under the layer alone. Atoms count as bonded within 1.22 times the sum of their covalent radii plus 0.1 Å, and hollows of different stacking aren't told apart. Wavenumbers are with the slab held still, so by the reduced mass the stretch of a bond to one of its atoms is too low, by up to about half where that atom is much the lighter. The layer is held still too, so the stretch of a heavy atom's bond to one of its light atoms can be several times too low. The layer's copies are spectators, and whatever the equation names is added to them. Every structure has that same count, which stay whole on the slab but are arranged anew, and its energy is taken against the layer alone, as its own search arranged it, which needn't be the lowest way. What is added can squeeze the spectators into the rest of a small cell, which can cost more than on a wide face at this coverage. Only a metal atom that is added, bare or in a complex, may bond to spectators, and not if one of its ligands is their like. Any other bond to one counts as another species, and so as another step. Whether such a layer would form, or last at a process's temperature, isn't tested here. Each reactant and product is at its lowest found, in a cell of its own with the whole layer. But SiH3CH3* was sought by landing the free molecule, so a lower form may lie behind a barrier. A path may pass through such a form, and the values still count from the given one.", "the_layer_alone_in_rev-vdW-DF2": {"copies_by_their_bonds": {"C to 1 Co and 1 Si; H to 1 Co": 4, "C to 1 Co": 2, "C to 1 Si": 2}}, "search": "The learned potential PET-MAD began 18 scans and 40 guesses with the bonds half made, tried tops in 64 further arrangements of the spectators, and refined the lowest. DFT tried 3 of its lowest paths, and a lower one may exist. Moves between sites, of the spectators too, are taken to be faster than the step.", "known_errors": ["Against 15 barriers of small molecules on Ru, Rh, Ir and NiAl, derived from measurements (three are those of functionals that match molecular beams, one of them RPBE), the mean absolute error was 0.41 eV (46% of the mean size) in rev-vdW-DF2, 0.50 (55%) in r²SCAN+rVV10, 0.35 (39%) in optB88-vdW and 0.16 (18%) in RPBE. On average rev-vdW-DF2 put the 7 from the gas 0.56 eV (77%) too low, the 5 splittings on the surface 0.29 eV (31%) too low and the 3 recombinations 0.28 eV (22%) too high. In rev-vdW-DF2, 29 differences between them of over 0.2 eV (0.87 on average) were 58% off, and 86% had the right sign. So rev-vdW-DF2 missed our pass mark (0.2 eV and 25%, with differences under 50% off and 85% right in sign). RPBE met it. Trends between faces are barely tested. No measured case had a halogen, a precursor or a large ligand, or was on Mo or a silicide.", "That check is of clean faces. Among spectators only two values were checked, water's binding among O on Ru and CO's barrier to burning among O on Rh (with 0.44 of a layer, against the measured 0.5), and the mean absolute error was 0.18 eV (20% of the mean size) in rev-vdW-DF2, 0.33 (37%) in r²SCAN+rVV10, 0.18 (21%) in optB88-vdW and 0.27 (30%) in RPBE. These are too few for a pass.", "A lower arrangement may exist. A fragment that is no step's reactant has seldom had such a start.", "Of 161 random states and tops on covered faces, a search twice as long from another seed found one lower by over 0.1 eV for 29 (18%), by 1.12 eV at most, and only a higher one for 25. It found one for 1 of the 2 that had none.", "In 14 random cases with no spin in the narrower cells, VASP's r²SCAN+rVV10 gave the saddles' heights over their two ends within 0.008 eV of this program's on average (1.0% of their mean size), and 0.04 eV at worst."], "outcome": "The top is a saddle that was converged on DFT's forces, with a negative curvature along its mode. DFT relaxations from its two sides gave the structures before and after it. Those could stop at 0.05 eV/Å, so either may be a shelf and no true minimum.", "top_above_the_reactants_eV": {"covered": {"rev-vdW-DF2": 0.19, "r²SCAN+rVV10": 0.25, "optB88-vdW": 0.22, "RPBE": 0.22, "range": "0.06 eV, 27% of their mean size (0.06 eV without RPBE)"}, "clean": {"rev-vdW-DF2": 0.2, "r²SCAN+rVV10": 0.23, "optB88-vdW": 0.23, "RPBE": 0.22}}, "top_above_the_free_molecule_eV": {"covered": {"rev-vdW-DF2": -0.26, "r²SCAN+rVV10": -0.33, "optB88-vdW": -0.23, "RPBE": 0.89, "range": "1.22 eV, 285% of their mean size (0.10 eV without RPBE)", "signs": "differ, but only by RPBE's"}, "clean": {"rev-vdW-DF2": -1.01, "r²SCAN+rVV10": -1.25, "optB88-vdW": -0.88, "RPBE": -0.3}}, "top_above_the_products_eV": {"covered": {"rev-vdW-DF2": 0.48, "r²SCAN+rVV10": 0.6, "optB88-vdW": 0.36, "RPBE": 0.43, "range": "0.24 eV, 51% of their mean size (0.24 eV without RPBE)"}, "clean": {"rev-vdW-DF2": 0.48, "r²SCAN+rVV10": 0.54, "optB88-vdW": 0.41, "RPBE": 0.39}}, "reaction_energy_eV": {"covered": {"rev-vdW-DF2": -0.29, "r²SCAN+rVV10": -0.34, "optB88-vdW": -0.14, "RPBE": -0.21, "range": "0.20 eV, 82% of their mean size (0.20 eV without RPBE)", "signs": "agree"}, "clean": {"rev-vdW-DF2": -0.27, "r²SCAN+rVV10": -0.32, "optB88-vdW": -0.18, "RPBE": -0.16}}, "rise_of_the_top_from_the_clean_face_eV": {"rev-vdW-DF2": 0.76, "r²SCAN+rVV10": 0.92, "optB88-vdW": 0.65, "RPBE": 1.19, "range": "0.54 eV, 61% of their mean size (0.27 eV without RPBE)", "signs": "agree"}, "rates": {"about": "By transition-state theory, at kT/h over the highest in free energy of the top and the two sides, with no tunnelling, diffusion or count of equivalent paths. Where two fragments meet, a constant is per site, and is to be multiplied by both coverages. The adsorbate's atoms vibrate harmonically on a rigid slab, with imaginary modes and those under 50 cm⁻¹ raised to that, which understates the entropy of what is loosely bound. They leave out the layer's own vibrations and the entropy of its arrangements.", "°C": [200, 300, 400], "forward": {"rev-vdW-DF2_zero_point_change_to_the_top_eV": -0.09, "rev-vdW-DF2_prefactor_over_the_top_at_300_°C_per_s": "3.4e+13", "log10_rate_constant_per_s": {"rev-vdW-DF2": [12.4, 12.7, 12.9], "r²SCAN+rVV10": [11.7, 12.1, 12.4], "optB88-vdW": [12.0, 12.4, 12.6], "RPBE": [12.0, 12.3, 12.6], "range": [0.7, 0.6, 0.5], "range_without_RPBE": [0.7, 0.6, 0.5]}}, "backward": {"rev-vdW-DF2_zero_point_change_to_the_top_eV": -0.06, "rev-vdW-DF2_prefactor_over_the_top_at_300_°C_per_s": "5.7e+13", "log10_rate_constant_per_s": {"rev-vdW-DF2": [9.2, 10.1, 10.7], "r²SCAN+rVV10": [8.0, 9.1, 9.8], "optB88-vdW": [10.5, 11.1, 11.6], "RPBE": [9.7, 10.5, 11.1], "range": [2.5, 2.0, 1.8], "range_without_RPBE": [2.5, 2.0, 1.8]}}, "from_the_gas": {"about": "Of an ideal gas that is trapped at every collision, and then either leaves or takes this step, on 15 sites a nm². It assumes a free way to where the path begins, which may be a ready hole in the layer, so the real chance may be orders of magnitude lower.", "collisions_per_site_and_s_at_10_Pa": [12000.0, 11000.0, 10000.0], "log10_chance_per_collision_if_the_way_in_is_free": {"rev-vdW-DF2": [-0.9, -1.3, -1.5], "r²SCAN+rVV10": [-0.4, -0.7, -1.0], "optB88-vdW": [-1.2, -1.6, -1.8], "RPBE": [-13.1, -11.4, -10.1], "range": [12.7, 10.7, 9.1], "range_without_RPBE": [0.8, 0.9, 0.8]}}}, "in_rev-vdW-DF2": {"apart": {"SiH3CH3*": "Si to 1 Co and 1 Si; H to 1 Co; H to 1 Si", "SiH2CH3*": "Si to 2 Co and 2 Si; H to 1 Co", "H*": "H to 2 Co"}, "along_the_path": {"before": {"eV_against_the_top_on_the_structures_mesh": -0.14, "parting_Si5–H8_Å": 1.79, "bonded": "Si to 1 Co and 1 Si; H to 1 Si; H to 1 Co"}, "top": {"eV_against_the_top_on_the_structures_mesh": 0.0, "parting_Si5–H8_Å": 2.41, "bonded": "Si to 1 Co and 1 Si; H to 1 Si; H to 1 Co"}, "after": {"eV_against_the_top_on_the_structures_mesh": -0.08, "parting_Si5–H8_Å": 2.83, "bonded": "Si to 1 Co and 1 Si; H to 1 Si; H to 2 Co"}}, "at_the_top": {"bonds_to_the_slab_Å": {"Si5–Co(s)": [2.23], "Si5–Si(s)": [2.6], "H6–Si(s)": [1.84], "H8–Co(s)": [1.51]}, "own_bonds_Å": {"C1–H2": 1.1, "C1–H3": 1.1, "C1–H4": 1.1, "C1–Si5": 1.89, "Si5–H6": 1.61, "Si5–H7": 1.5}, "bader_charge_e": -0.16, "bader_charges_e": {"C1": -0.7, "H2": 0.02, "H3": 0.01, "H4": 0.02, "Si5": 1.98, "H6": -0.67, "H7": -0.65, "H8": -0.17}, "work_function_eV": {"the_layer_alone": 4.32, "with_it": 4.45}, "wavenumbers_cm-1": "499i 88 107 142 169 206 271 376 475 639 682 704 827 873 1014 1216 1398 1402 1581 1884 2111 2944 3013 3056", "to_the_nearest_spectators_Å": ["H8–H(l) 2.02", "H7–H(l) 2.04", "H4–H(l) 2.17"], "structure_Å": "C1 0.00 0.00 2.92; H2 -0.72 0.25 3.71; H3 0.95 -0.28 3.40; H4 -0.37 -0.87 2.36; Si5 0.28 1.49 1.79; H6 -1.24 1.98 1.59; H7 0.75 2.60 2.68; H8 2.36 1.39 0.58; Si(s) -1.11 2.37 -0.21; Co(s) 1.11 1.37 -0.27; H(l) 3.64 1.99 2.01; H(l) 1.72 4.31 2.15; H(l) -0.79 -2.98 2.16"}}, "notes": ["In RPBE the reactant lies above the free molecule at this structure, so barriers and rates from that state mean little there."], "doubts": ["The barrier to getting through the layer from the gas has no estimate here, and may be what limits this step.", "Some of these results are doubtful; see the notes after them."], "notes_on_the_results": {"doubts": ["On PET-MAD 10 of 40 starts of SiH3CH3* on the clean face broke up, so it may split as it lands. Its state is only the lowest that stayed whole."]}, "run_times": ["a search for a fragment's layers with the learned potential PET-MAD (168 atoms): 8,293 s on 16 vCPUs (AMD EPYC).", "anneals by molecular dynamics, and relaxations with a learned potential, and not DFT (128 atoms): 125 s on one shared H100.", "relaxations with a learned potential, and not DFT (128 atoms): 2 s on one shared H100.", "rev-vdW-DF2 relaxation of a slab in our DFT code, 5 runs (128 atoms): 89 to 159 s each on 16 vCPUs (AMD EPYC).", "rev-vdW-DF2 single point on a slab in our DFT code, with a search for lower electronic states, 3 runs (128 to 136 atoms): 27 to 776 s each on 16 vCPUs (AMD EPYC).", "a search for a fragment's poses with the learned potential PET-MAD (104 atoms): 585 s on 16 vCPUs (AMD EPYC).", "a search for a step's saddles with the learned potential PET-MAD, 2 runs (104 to 136 atoms): 1,176 to 1,666 s each on 16 vCPUs (AMD EPYC).", "a search for a fragment's poses among spectators with the learned potential PET-MAD (136 atoms): 1,448 s on 16 vCPUs (AMD EPYC).", "rev-vdW-DF2 search for a saddle and its ends in our DFT code, with the learned potential PET-MAD choosing the steps (136 atoms): 716 s on 16 vCPUs (AMD EPYC).", "r²SCAN+rVV10 single point on a slab in our DFT code, with a search for lower electronic states, 2 runs (128 to 136 atoms): 153 to 182 s each on 16 vCPUs (AMD EPYC).", "optB88-vdW single point on a slab in our DFT code, with a search for lower electronic states, 2 runs (128 to 136 atoms): 59 to 78 s each on 16 vCPUs (AMD EPYC).", "RPBE single point on a slab in our DFT code, with a search for lower electronic states, 2 runs (128 to 136 atoms): 44 to 68 s each on 16 vCPUs (AMD EPYC).", "rev-vdW-DF2 force constants of an adsorbate by finite differences in our DFT code, 2 runs (136 atoms): 431 to 827 s each on 16 vCPUs (AMD EPYC, Intel Xeon)."]}